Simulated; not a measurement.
{"formula": "Cs2MoBrCl5", "space_group": "I4mm", "property": "lattice thermal conductivity", "of": {"temperature_K": 300}, "method": {"name": "the phonons' Boltzmann equation with three-phonon, four-phonon and isotope scattering but none by spins, and wave-like tunnelling between branches, on forces from r²SCAN+U+rVV10", "program": "The DFT code, phono3py 4.13 and FourPhonon 1.3, with our own scripts for the force constants", "known_error": "Our test against measurement left out runs that failed such a check."}, "notes": ["Br and Cl are ordered here on sites with like surroundings, over which a real sample may mix them at random. The conductivity is the ordered model's. Scattering by disorder is left out, so the disordered alloy's may be several times lower, above all where it mixes unlike masses.", "The forces are those of the antiferromagnetic state that was calculated, at 0 K. Heat that the spins carry is left out, and so is their scattering of phonons. That scattering would lower the lattice's part, above all where the spins are disordered. In our test at 300 K, MnF₂, MnO and MnTe, and NiO and Fe₂O₃ with a U, came out at 0.7 to 1.4 times their measured conductivities, but Cr₂O₃ at 3.4 times.", "An element's sites are numbered in the order in which the structure lists them.", "Wavevectors q are in the reciprocal axes of the conventional cell.", "The remaining notes are on the crystal's structure and ground state.", "r²SCAN+U+rVV10 can choose the wrong magnetic order, or give one to a crystal that really has none."], "caution": "Some of these results are doubtful; see the notes after them.", "values": {"conductivity_W_per_m_K": null}, "structure": {"cell": {"a": 7.219, "c": 10.492}, "sites": [["Cs", "4b", 0, 0.5, 0], ["Mo", "2a", 0, 0, 0.2505], ["Br", "2a", 0, 0, 0.0036], ["Cl", "2a", 0, 0, 0.4831], ["Cl", "8c", 0.2338, 0.2338, 0.2499]], "relaxed_in": "r²SCAN+U+rVV10 (U = 2.7 eV on Mo)", "starting_structure": "a calculated one from the Alexandria database"}, "ground_state": {"method": "r²SCAN+U+rVV10", "program": "dft", "energy_above_hull_meV_per_atom": 1, "magnetic_order": "antiferromagnetic"}, "notes_on_the_results": {"notes": ["Those differ slightly, which adds to the error of any difference between the runs, and can by itself fail a check.", "The conductivity isn't settled, since the fitted force constants miss the harmonic forces by 6.4%, where the limit is 5%. That is a failure of the fit, which in a magnet or a metal can come of the electrons changing their state as the atoms move.", "The fitted force constants miss the cubic forces by 25.4%, where the limit is 25%. That is a failure of the fit, which in a magnet or a metal can come of the electrons changing their state as the atoms move. The solution itself came to 0.58 W/(m K), as a mean over directions. That and the figures below may be far off, and count as no values. The force constants were fitted to the forces in 66 randomly displaced supercells, with Born charges found by perturbation theory with PBEsol+U, on the crystal as relaxed in that, with a U of 4.38 eV on Mo.", "By direction, the solution came to 0.63 W/(m K) in the plane of a and b, and 0.48 along c.", "The heat capacity is 1.30 MJ/(m³ K). In displacements as large as classical thermal motion's, the cubic forces are 26% of the harmonic ones. The strongest bonds set that figure, which says little of a loosely held atom. Over all the modes, most of which carry little heat, the phonons' widths are on average 4.7% of their frequencies. Four-phonon collisions make 11% of the scattering of those that carry the heat.", "Half of the heat is carried by phonons below 29 cm⁻¹, and nine tenths below 64, in a spectrum that reaches 348 and whose widest gap runs from 207 to 256. Half is carried by free paths of over 8.4 nm, in modes that hold 1.6% of the heat capacity. Half is carried by phonons that are faster than 1.5 km/s, and half by those that live longer than 5.4 ps. These medians follow whichever modes still carry the heat, so more scattering can raise them.", "By frequency, in steps of 20 cm⁻¹ from zero, the shares of the heat are 30, 43, 15, 5, 1, 0, 0, 0 and 0%, with 5% above 180. By branch, counted from the lowest at each wavevector, the first 6 carry 26, 24, 31, 2, 3 and 3%, and the other 21 together 10%.", "These are the 8 modes with the largest shares of the heat on this mesh of 1,134 wavevectors, each with its number of equivalent wavevectors, its frequency, speed and lifetime, and their joint share: branch 3 at q = (1/9, 0, 0), ×4, 14 cm⁻¹, 2.8 km/s, 24 ps, 3.8%; branch 3 at q = (1/9, 0, 1/7), ×8, 19 cm⁻¹, 2.7 km/s, 10 ps, 2.6%; branch 3 at q = (0, 0, 1/7), ×2, 10 cm⁻¹, 2.3 km/s, 50 ps, 2.3%; branch 3 at q = (1/9, 1/9, 0), ×4, 18 cm⁻¹, 2.4 km/s, 19 ps, 2.1%; branch 3 at q = (1/9, 1/9, 1/7), ×8, 22 cm⁻¹, 2.5 km/s, 10 ps, 2.0%; branch 3 at q = (2/9, 1/9, 1/7), ×16, 32 cm⁻¹, 2.4 km/s, 6.0 ps, 1.8%; branch 1 at q = (1/9, 0, 0), ×4, 5 cm⁻¹, 1.1 km/s, 69 ps, 1.7%; branch 2 at q = (1/9, 0, 1/7), ×8, 9 cm⁻¹, 1.4 km/s, 23 ps, 1.6%. The modes nearest Γ also stand for the longer waves that the mesh misses, so their shares, and those of the lowest frequencies, depend on the mesh.", "It would be 13% higher without four-phonon scattering, 1% higher with one isotope of each element, and 1% lower by relaxation times, which treat every collision as resisting the flow. Tunnelling between modes gives 16% of it, or 0.09 W/(m K), which is left out of the shares of the heat above. Our own correction for the longest sound waves, which phono3py's mesh samples poorly, gives 8% of the conductivity. In grains of 100 nm, whose walls scatter every phonon, it is 0.51 W/(m K), or 88% as much. That includes 0.09 W/(m K) of tunnelling, which was calculated again with the walls' scattering added to the modes' widths. Of the heat in those grains, tunnelling aside, half is carried below 30 cm⁻¹ and nine tenths below 69, and the lowest three branches carry 78%. With tunnelling, the conductivity within such a grain is 0.56 W/(m K) along a, 0.56 along b and 0.41 along c. Tunnelling isn't calculated again for the mean values without four-phonon scattering and with one isotope of each element, but is held at 0.09 W/(m K).", "By the fitted force constants, the lowest optical mode at Γ is 50 cm⁻¹, moving the atoms mostly perpendicular to c, with 75% of its kinetic energy on Cs and 18% on Br; and the lowest mode of the waves that double the cell, at q = (1/2, 0, 1/2), is 27 cm⁻¹, moving the atoms mostly perpendicular to c, with 43% of its kinetic energy on Cs, 26% on Cl (19% on Cl2), 18% on Mo and 13% on Br. Under 40 cm⁻¹ the fit can be off by tens of cm⁻¹, and can hide a weak instability. A mode can be low because its atoms are heavy, so these shares needn't show which atom is held most loosely.", "At 300 K its phonons are strongly damped. Heat then also shifts their frequencies, which is left out, and can change the value by a third or more.", "A separate calculation of its harmonic spectrum, by frozen waves, found no imaginary mode at its own wavevectors.", "The remaining notes are on the crystal's structure and ground state.", "The gap in r²SCAN+U+rVV10 may be too narrow, but a U on Mo or W can also open a gap in a crystal that is really a metal."]}, "run_times": {"this_property": ["Drawing of randomly displaced supercells: 1 s on 4 vCPUs (AMD EPYC).", "r²SCAN+U+rVV10 single point, 69 runs (spin-polarised): from 23 s (54 atoms, 4 k-points) to 23 min (90 atoms, 12 k-points) on 16 vCPUs, summing to 4.9 h.", "r²SCAN+U+rVV10 single point, with its SCF unconverged (90 atoms, 3 k-points, spin-polarised): 40 min on 16 vCPUs (Intel Xeon).", "r²SCAN+U+rVV10 single point (90 atoms, 3 k-points, spin-polarised): 38 min on 32 vCPUs (Intel Xeon).", "PBEsol+U single point, 4 runs (18 atoms, spin-polarised): from 13 s (12 k-points, light settings) to 33 s (24 k-points) on 4 vCPUs (Intel Xeon), summing to 94 s.", "PBEsol+U search for the lowest filling of the orbitals, 2 runs (18 atoms, 4 k-points, spin-polarised, light settings): 9 to 61 s each on 4 vCPUs (Intel Xeon).", "PBEsol+U relaxation, 2 runs (18 atoms, spin-polarised): 23 s (24 k-points, 7 steps) and 25 s (72 k-points, 2 steps) on 16 vCPUs (Intel Xeon).", "PBEsol+U single point with band energies, 2 runs (18 atoms, 72 k-points, spin-polarised): 34 s (bands at 17 k-points) and 47 s (bands at 54 k-points) on 16 vCPUs (Intel Xeon).", "PBEsol+U DFPT permittivity and Born charges with their ground state (18 atoms, 36 k-points, 144-point k-mesh for the field's response in a reduced basis, spin-polarised): 6.0 min on 16 vCPUs (Intel Xeon).", "phono3py and FourPhonon, phonon Boltzmann transport with three-phonon scattering and randomly sampled four-phonon processes, after a fit of force constants to given forces (9 atoms, 1,134 three-phonon q-points): 2.9 min on 16 vCPUs (AMD EPYC).", "Together these used 113 vCPU-hours."]}}